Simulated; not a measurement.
{"formula": "Mo3Rh5", "space_group": "Amm2", "property": "Bader charges", "method": {"name": "r²SCAN, with Bader's analysis of the density", "program": "our DFT code", "known_error": "In our tests on over 100 crystals, our DFT code's and VASP's mean charges of an element differed by 0.01 e in the median, and by about 0.3 e at most, in perchlorates, where our DFT code's match a calculation with all the electrons."}, "notes": ["Sites are numbered by element in the order of the structure's list, and are given only where an element's atoms differ by 0.05 e or more.", "A Bader charge is not an oxidation state: in a salt it's usually smaller, and in an alloy it also counts how the atoms share the space.", "Our own script averages the atoms' charges, and gives any maximum of the density on a bond between two like atoms of a non-metal or metalloid to those atoms.", "Electrons between the atoms, as in an electride, count as an atom's unless the density has a maximum there."], "structure": {"cell": {"a": 4.371, "b": 5.453, "c": 9.56}, "sites": [["Mo", "2a", 0, 0, 0], ["Mo", "2a", 0, 0, 0.4949], ["Mo", "2b", 0.5, 0, 0.6653], ["Rh", "2b", 0.5, 0, 0.1641], ["Rh", "4d", 0, 0.2483, 0.2447], ["Rh", "4e", 0.5, 0.2477, 0.9132]], "relaxed_in": "r²SCAN", "starting_structure": "a calculated one, made by putting other elements into a structure from the Materials Project or the Crystallography Open Database and relaxing it with the learned potential PET-OMat"}, "values": {"mean_charges_e": {"Mo": 0.78, "Rh": -0.47}, "charges_of_unlike_sites_e": {"Mo1": 0.85, "Mo2": 0.66, "Mo3": 0.83, "Rh1": -0.33, "Rh2": -0.49, "Rh3": -0.51}, "mean_basin_volumes_Å3": {"Mo": 13.1, "Rh": 14.9}}, "ground_state": {"method": "r²SCAN", "program": "our DFT code", "energy_above_hull_meV_per_atom": 23, "magnetic_order": "none"}, "run_times": {"this_property": ["Our DFT code, r²SCAN single point with Bader charges (8 atoms, 891 k-points): 35 s on 4 vCPUs (AMD EPYC)."]}}